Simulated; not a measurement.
{"fragment": "CH2NH", "formula": "CH3N", "face": "MnP-type RhSi(011)", "about": "Part of a network of reactions for the thermal atomic layer deposition of RhSi on itself. The slab was cut from the crystal at rev-vdW-DF2's lattice (a = 5.570, b = 3.107, c = 6.393 Å), and is 7.0 Å thick, with its lowest 50% of atoms held and Si outermost. In rev-vdW-DF2 it had the lowest surface energy of 38 endings of 9 low-index faces that aren't polar, each in its smallest cell, at chemical potentials midway between those of the film's equilibria with its two neighbouring solids. In rev-vdW-DF2's tests of this slab with Cl, CO and an adatom, a finer k-mesh than the energies' moved an energy of adsorption by up to 0.02 eV (1.2%), and more held layers by 0.05 eV (3.8%), where the percentages are of those energies' mean size. The film is taken to be this form of the crystal, though it may grow in another, or be amorphous.", "method": "Plane-wave PAW DFT. rev-vdW-DF2 made the structures and vibrations, from starts that learned potentials proposed, and r²SCAN+rVV10, optB88-vdW and RPBE are single points on those structures. optB88-vdW is close kin to rev-vdW-DF2, so their agreement shows little, and RPBE has no dispersion, so it binds large fragments too weakly. A star marks what is adsorbed. Each fragment is alone in its cell on a clean face, where a film that grows is crowded and rough. Energies are electronic, with no zero-point energy unless they say so. The slab is Rh48Si48, with its lowest 48 atoms held, in a cell of 1.58 nm² by 25 Å, with a dipole correction. Its k-mesh is 2×2 shifted for structures and 2×2 shifted for energies, which are extrapolated from a Gaussian smearing of 0.2 eV. Each energy had a search for lower electronic states. rev-vdW-DF2's also tested for a magnet, and the other methods have spin only where it found one. Free molecules and solids were relaxed in rev-vdW-DF2 too, in cells and meshes of their own, and each method has one cutoff for them and the slab. Atoms count as bonded within 1.22 times the sum of their covalent radii plus 0.1 Å, and hollows of different stacking aren't told apart. Wavenumbers are with the slab held still, so by the reduced mass the stretch of a bond to one of its atoms is too low, by up to about half where that atom is much the lighter.", "search": "The learned potential PET-MAD relaxed 40 starts, which were made by docking it at random sites. It then tried 16 changes to the lowest. Another learned potential relaxed 96 more starts. DFT relaxed 5 of the proposed structures.", "known_errors": ["Against 9 binding energies of H, O and small molecules on Ru, Rh and Ir, derived from measurements, the mean absolute error was 0.33 eV (29% of the mean size) in rev-vdW-DF2, 0.49 (43%) in r²SCAN+rVV10, 0.33 (29%) in optB88-vdW and 0.29 (25%) in RPBE. In rev-vdW-DF2, all of them were too strong. RPBE's error is mostly that of NH₃ and two alkanes, which it binds too weakly or not at all. In rev-vdW-DF2, 7 differences between them of over 0.2 eV (0.61 on average) were 25% off, and 100% had the right sign. So rev-vdW-DF2 missed our pass mark (0.2 eV and 25%, with differences under 50% off and 85% right in sign). Trends between faces are barely tested. No measured case had a halogen, a precursor or a large ligand, or was on Mo or a compound.", "A random 75 early fragments were searched again, about three times as hard and from another seed. In rev-vdW-DF2 that found a state over 0.1 eV lower (3% of a mean formation energy) in 6 of them, by at most 0.8 eV. The larger ones among them had had about 50 to 65 starts on PET-MAD, where later ones have 112."], "adsorption_energy_eV": {"reaction": "CH2NH(g) → CH2NH*", "rev-vdW-DF2": -1.5, "r²SCAN+rVV10": -1.69, "optB88-vdW": -1.48, "RPBE": -0.8, "range": "0.89 eV, 65% of their mean size (0.21 eV without RPBE)", "signs": "agree"}, "formation_energy_eV": {"reaction": "CH4(g) + NH3(g) → CH2NH* + 2 H2(g)", "rev-vdW-DF2": 0.91, "r²SCAN+rVV10": 1.0, "optB88-vdW": 0.87, "RPBE": 1.66, "range": "0.79 eV, 71% of their mean size (0.13 eV without RPBE)", "signs": "agree"}, "desorption": {"about": "Whole, by detailed balance with an ideal gas, assuming that every collision sticks with no barrier, on 15 sites a nm². It may react sooner. The adsorbate's atoms vibrate harmonically on a rigid slab, with imaginary modes and those under 50 cm⁻¹ raised to that, which understates the entropy of what is loosely bound.", "°C": [200, 300, 400], "rev-vdW-DF2_zero_point_change_on_adsorbing_eV": 0.08, "free_energy_of_adsorption_at_10_Pa_eV": {"rev-vdW-DF2": [-0.13, 0.14, 0.41], "r²SCAN+rVV10": [-0.32, -0.05, 0.23], "optB88-vdW": [-0.11, 0.17, 0.44], "RPBE": [0.57, 0.84, 1.11]}, "log10_rate_constant_per_s": {"rev-vdW-DF2": [2.8, 5.4, 7.2], "r²SCAN+rVV10": [0.8, 3.7, 5.8], "optB88-vdW": [3.0, 5.6, 7.4], "RPBE": [10.2, 11.5, 12.4], "range": [9.4, 7.8, 6.6], "range_without_RPBE": [2.2, 1.9, 1.6]}}, "in_rev-vdW-DF2": {"bonded": "C to 1 Si; N to 1 Rh and 1 Si", "bonds_to_the_slab_Å": {"C1–Si(s)": [1.96], "N4–Si(s)": [1.83], "N4–Rh(s)": [2.24]}, "own_bonds_Å": {"C1–H2": 1.1, "C1–H3": 1.1, "C1–N4": 1.51, "N4–H5": 1.02}, "bader_charge_e": -1.16, "bader_charges_e": {"C1": -0.3, "H2": 0.03, "H3": 0.03, "N4": -1.3, "H5": 0.38}, "work_function_eV": {"clean": 4.84, "with_it": 4.52}, "d_band_centre_of_the_bonded_atoms_when_clean_eV": -2.07, "largest_move_of_a_slab_atom_Å": 0.25, "wavenumbers_cm-1": "147 271 317 492 560 675 702 901 1094 1143 1257 1395 2933 2996 3381", "poses_and_their_eV_above_it_on_the_structures_mesh": [["C to 1 Si; N to 1 Rh and 1 Si", 0.0], ["C to 1 Rh; N to 1 Si", 0.03], ["C to 1 Rh; N to 1 Si", 0.07], ["N to 1 Si", 0.09]], "structure_Å": "C1 0.00 0.00 1.88; H2 -0.51 0.76 2.49; H3 0.23 -0.88 2.50; N4 1.29 0.52 1.31; H5 2.12 0.26 1.86; Si(s) -0.93 -0.53 0.23; Rh(s) 1.29 -0.40 -0.74; Si(s) 1.38 1.93 0.14"}, "run_times": ["a search for a fragment's poses with the learned potential PET-MAD (101 atoms): 180 s on 16 vCPUs (AMD EPYC).", "relaxations with a learned potential, and not DFT (101 atoms): 13 s on one shared H100.", "rev-vdW-DF2 relaxation of a slab, 6 runs (96 to 101 atoms): 34 to 297 s each on 16 vCPUs (AMD EPYC, Intel Xeon).", "rev-vdW-DF2 single point on a slab, with a search for lower electronic states, 3 runs (96 to 101 atoms): 30 to 338 s each on 16 vCPUs (AMD EPYC).", "r²SCAN+rVV10 single point on a slab, with a search for lower electronic states, 2 runs (96 to 101 atoms): 138 to 209 s each on 16 vCPUs (AMD EPYC).", "optB88-vdW single point on a slab, with a search for lower electronic states, 2 runs (96 to 101 atoms): 26 to 54 s each on 16 vCPUs (AMD EPYC).", "RPBE single point on a slab, with a search for lower electronic states, 2 runs (96 to 101 atoms): 19 to 91 s each on 16 vCPUs (AMD EPYC, Intel Xeon).", "rev-vdW-DF2 force constants of an adsorbate by finite differences in the DFT code (101 atoms): 862 s on 16 vCPUs (AMD EPYC)."]}